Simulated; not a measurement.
{"formula": "Ni3PtZn4", "space_group": "Pmmm", "property": "optical response and colour of a metal", "method": {"name": "r²SCAN", "program": "dft", "known_error": "In our tests on 21 metals, its reflectance near 633 nm missed the measured one by 4 percentage points in the median, but by 19 to 28 in copper, TiN and AuAl₂, and in an earlier test by 38 in VN."}, "notes": ["The spectrum is that of independent particles, without local fields or spin–orbit coupling. The free electrons' damping isn't calculated, but taken as 0.1 eV. The transitions between bands are smeared by 0.1 eV, and their lifetimes, which would smooth peaks and dips, are left out.", "A reflectance is a flat surface's at normal incidence, and the colour is that of its mirror reflection in daylight. They and ε are means over polarisations. The film is free-standing and has that mean ε, and the sunlight is AM1.5G. The sphere is far smaller than the wavelength, and a value for a range is a mean over photon energy.", "The lowest plasmon is taken as the first energy at which ε₁ rises through zero with an ε₂ under 2, or under 5 if that zero is sharp. The strongest peak of energy loss can lie far higher. Over 8 eV ε₁ often grazes zero, so the plasmon can be many eV wide, and another zero could have counted. Its energy hasn't been tested against measurement."], "structure": {"cell": {"a": 3.344, "b": 3.841, "c": 7.658}, "sites": [["Ni", "1a", 0, 0, 0], ["Ni", "2r", 0, 0.5, 0.242], ["Pt", "1c", 0, 0, 0.5], ["Zn", "1f", 0.5, 0.5, 0], ["Zn", "1h", 0.5, 0.5, 0.5], ["Zn", "2s", 0.5, 0, 0.2382]], "relaxed_in": "r²SCAN", "starting_structure": "a calculated one from the Alexandria database"}, "values": {"unscreened_plasma_energy_of_free_electrons_eV": 6.25, "least_unscreened_plasma_energy_over_polarisations_eV": 5.36, "polarisation_of_plasmon_and_onset": "along a", "lowest_plasmon_eV": 12.47, "interband_onset_eV": null, "reflectance_percent": {"450 nm": 48, "550 nm": 57, "633 nm": 61, "650 nm": 61}, "permittivity_at_633_nm": {"ε1": -7.0, "ε2": 16}, "interband_ε2": {"0.5 eV": 27, "0.75 eV": 17, "1 eV": 21, "1.25 eV": 22, "1.5 eV": 20, "2 eV": 16, "3 eV": 8.5, "5 eV": 9.3}, "plasmonic_quality_−ε1/ε2_at_633_nm": 0.42, "colour_CIELAB": {"L*": 80, "a*": 0, "b*": 9, "C*": 9}, "sunlight_absorbed_by_an_opaque_piece_percent": 36, "daylight_through_a_10_nm_film_percent": 31, "width_of_hyperbolic_range_eV": 0.0, "absorption_of_a_small_sphere_in_water_um2_per_um3": {"400 to 700 nm": 22, "700 to 1350 nm": 5.2}, "mean_interband_ε2_from_800_to_2500_nm": 20}, "ground_state": {"method": "r²SCAN", "program": "dft", "energy_above_hull_meV_per_atom": 15, "magnetic_order": "none"}, "notes_on_the_results": {"notes": ["The free electrons' plasma energy is 6.25 eV (7.7 along a, 5.4 along b and 5.4 along c). The plasmon is given for light polarised along a, where the crystal conducts best. That polarisation's ε₁ first rises through zero at 11.76 eV, but with an ε₂ of 2.0 that is too damped to count as a plasmon. With such a loss a zero counts only if its width is under a fifth of its energy, and this one's width is 7.03 eV. The lowest zero that is sharp, or has little loss, is the plasmon at 12.47 eV.", "Up to 8 eV, the mean ε₂ of the transitions between bands has a local peak of 22 at 1.2 eV. For light polarised along a, the ε₂ of the transitions between bands is already over 1 at 0.3 eV, the lowest energy that is looked at, so no onset is given. A clear window, in which it stays under 1 just above the plasmon, is looked for only where the plasmon lies under 5 eV.", "At 633 nm, by axis, ε is −11 + 15i along a, −4.1 + 17i along b and −5.7 + 17i along c. Depending on the polarisation, it reflects 67% along a, 56% along b and 58% along c, a contrast of 10 points by the unrounded values.", "The absorption of a small sphere of it in water has no strong, clear peak between 0.5 and 5 eV, but rises to 56 μm² per μm³ by 5 eV. The sphere's plasmon needs ε₁ near −3.5 and a small ε₂.", "From 2.79 eV to 5.02 eV, ε₁ is negative for one polarisation and positive for another. But to count as hyperbolic it has to be larger in size than ε₂ in both, and no such range is 0.05 eV wide. Within that stretch it comes nearest at 3.08 eV, where ε is −2.9 + 8.1i along a, 0.52 + 8.3i along b and 2.4 + 9.9i along c."]}, "run_times": {"this_property": ["r²SCAN single point with independent-particle optics (8 atoms, 576 k-points, 288-point k-mesh for the optics, 115 bands, k·p interpolation between the k-points): 1.8 min on 4 vCPUs (AMD EPYC)."]}}